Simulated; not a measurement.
{"formula": "Bi2Se", "space_group": "P-3m1", "property": "surface energy and work function", "of": {"face": "(0 1 -1 1)", "termination": "Se, with Bi at 0.56 Å beneath it as cut"}, "method": {"name": "r²SCAN+rVV10 on a slab", "program": "dft", "known_error": "In our r²SCAN tests, work functions were 0.2 eV too low on average and up to 0.7 (37 faces of 16 crystals), and five elements' mean surface energies within 21% of measurement; compounds' are untested."}, "notes": ["The surface stress is rough: in our test on one face of a metal, it went from 0.8 to 1.9 N/m with the mesh and the thickness.", "Layers, chains or molecules can stay where the learned potential left them, with forces under the limit, so the outer atoms' moves are unsure.", "The cut parts a slightly buckled plane of atoms, and a face that ends in the whole plane can have very different values.", "The cut breaks 5.1 Bi–Se (2.90 to 3.09 Å) and 2.6 Bi–Bi (3.02 Å) bonds per nm², besides 5.1 Bi–Se (3.52 Å) contacts, for the two new faces together.", "The slab is bare and stoichiometric. A learned potential (PET-OMat) chose its cut and starting positions, from which r²SCAN+rVV10 relaxed it, with its middle held. A reconstruction may have been missed, and no other thickness was tried.", "The values leave out spin–orbit coupling."], "caution": "The crystal's structure or ground state is in some doubt; see the notes after the results.", "values": {"surface_energy_J_per_m2": 0.52, "work_function_eV": 4.1, "tensile_surface_stress_averaged_over_directions_N_per_m": 0.2, "outer_atoms_move_out_from_slab_middle_A": {"Se": -0.3}}, "structure": {"cell": {"a": 4.328, "c": 17.605}, "sites": [["Bi", "2c", 0, 0, 0.3276], ["Bi", "2d", "1/3", "2/3", 0.1028], ["Bi", "2d", "1/3", "2/3", 0.4239], ["Se", "1a", 0, 0, 0], ["Se", "2d", "1/3", "2/3", 0.8134]], "relaxed_in": "r²SCAN+rVV10", "starting_structure": "a guess, made by putting other elements into a structure that a learned potential had relaxed, and scaling its cell", "slab": {"atoms": 27, "thickness_A": 11.0, "surface_cell": {"a": 4.33, "b": 18.13, "gamma": 96.9}}}, "ground_state": {"method": "r²SCAN+rVV10", "program": "dft", "energy_above_hull_meV_per_atom": 7, "magnetic_order": "none"}, "notes_on_the_results": {"notes": ["The remaining notes are on the crystal's structure and ground state.", "The ground state's bands, in r²SCAN+rVV10, touch or overlap only slightly, and that functional can close a real gap.", "Spin–orbit coupling takes the ground state's density of states at the Fermi level from 0.05 to 0.08 per eV per atom."]}, "run_times": {"this_property": ["The learned potential PET-OMat, first guess at the structure, which DFT may not use (9 atoms): 10 s on 4 vCPUs (Intel Xeon).", "The learned potential PET-OMat, screening and relaxations of candidate slabs, 3 runs (at most 128 atoms): from 46 s (1 face) to 4.4 min (14 faces) on 16 vCPUs, summing to 6.3 min.", "r²SCAN+rVV10 relaxation in a fixed cell, 5 runs (cell with vacuum): from 10 s (9 atoms, 81 k-points, 7 steps) to 92 s (27 atoms, 18 k-points, 7 steps) on 16 vCPUs (AMD EPYC), summing to 4.1 min.", "r²SCAN+rVV10 single point, 2 runs (9 atoms, 169 k-points, cell with vacuum): 16 to 24 s each on 4 vCPUs (AMD EPYC).", "r²SCAN+rVV10 single point, 6 runs: from 11 s (9 atoms, 676 k-points) to 51 s (27 atoms, 39 k-points, cell with vacuum) on 16 vCPUs (AMD EPYC), summing to 3.7 min.", "Together these used 3.8 vCPU-hours.", "These runs were for 5 cuts of its faces together."]}}